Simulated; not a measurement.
{"formula": "La2NiO4", "space_group": "I4/mmm", "property": "core-level binding energy in X-ray photoemission", "of": {"line": "O 1s"}, "method": {"name": "r²SCAN+U (U = 2.4 eV on Ni) without the valence electrons' spin–orbit coupling, with a core electron taken out of one atom in a supercell of 84 atoms, and the valence electrons relaxed (ΔSCF)", "program": "dft", "known_error": "We have set no line with a U against a measurement. Without one, r²SCAN's own energies in crystals with a gap were usually too high, by up to 1.3 eV for a 1s line and 3.8 for others."}, "notes": ["The spins were started in the crystal's antiferromagnetic order.", "Counted from the valence band's top, an energy tells as much of that top as of the atom's charge, and a spectrum that is counted from the Fermi level would lie higher.", "The sites of O are numbered as the structure lists them, and a value without a site is the mean over its atoms.", "The energies are the calculation's own, with no measured line to set their scale. In the supercell, the DFT code's search for a lower state of the electrons was off. Satellites, vibrations and surfaces are left out.", "The remaining notes are on the crystal's structure and ground state.", "A measured crystal that otherwise matches it is reported with a distortion to a lower symmetry, which the calculated one lacks.", "A real form can lie above another if it is made at high pressure or temperature. DFT can also misrank two forms, as r²SCAN puts rutile above anatase, and hcp Co above bcc.", "In our tests on oxides of divalent Mn or Ni, the gap in r²SCAN with a U was mostly too narrow, by up to 1.8 eV.", "r²SCAN+U can choose the wrong magnetic order, or give one to a crystal that really has none."], "caution": "The crystal's structure or ground state is in some doubt; see the notes after the results.", "structure": {"cell": {"a": 3.887, "c": 12.508}, "sites": [["La", "4e", 0, 0, 0.3637], ["Ni", "2a", 0, 0, 0], ["O", "4c", 0, 0.5, 0], ["O", "4e", 0, 0, 0.1775]], "relaxed_in": "r²SCAN+U (U = 2.4 eV on Ni)", "starting_structure": "a calculated one from the Materials Project"}, "values": {"binding_energy_from_the_valence_band_top_eV": 528.72, "binding_energy_from_the_valence_band_top_by_site_eV": {"O1": 528.79, "O2": 528.65}, "counted_from": "the valence band's top"}, "ground_state": {"method": "r²SCAN+U", "program": "dft", "energy_above_hull_meV_per_atom": 16, "magnetic_order": "antiferromagnetic"}, "notes_on_the_results": {"notes": ["The same calculation in plain r²SCAN gives a mean of 529.28 eV.", "The hole leaves the supercell charged. The DFT code adds 0.37 eV for its periodic images, with the electrons' permittivity of 5.3 to 5.8 that it gives in PBEsol+U.", "The remaining notes are on the crystal's structure and ground state.", "Another structure of this formula, a measured one (COD 1006044) in space group Cmce, lies 6 meV per atom below the crystal."]}, "run_times": {"this_property": ["r²SCAN+U single point (14 atoms, 48 k-points, spin-polarised): 12 s on 4 vCPUs (AMD EPYC).", "PBEsol+U DFPT permittivity and Born charges with their ground state (14 atoms, 120 k-points, further k-points of its own for the field's response, spin-polarised): 34 s on 16 vCPUs (AMD EPYC).", "pydefect, image-charge correction: 2 s on 4 vCPUs (Intel Xeon).", "r²SCAN+U ΔSCF core-level binding energy from a ground state and a core-hole run, 2 runs (84 atoms, 2×2×2 k-mesh, spin-polarised): 4.1 to 4.8 min each on 16 vCPUs (AMD EPYC).", "r²SCAN single point (14 atoms, 48 k-points, spin-polarised): 14 s on 4 vCPUs (AMD EPYC).", "r²SCAN ΔSCF core-level binding energy from a ground state and a core-hole run, 2 runs (84 atoms, 2×2×2 k-mesh, spin-polarised): 3.9 to 4.5 min each on 16 vCPUs (AMD EPYC).", "Together these used 4.8 vCPU-hours."]}}